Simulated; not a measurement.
{"formula": "C11H16Cl3N5Pd", "space_group": "P-1", "property": "refractive index and optical absorption", "method": {"name": "r²SCAN+rVV10 by independent particles, moved to HSE06's gap, without excitons, local fields, phonons or spin–orbit coupling", "program": "dft", "known_error": "In our tests on three crystals of molecules or rare-gas atoms the refractive index was 6 to 9% too high, partly because their relaxed cells are denser than the measured ones."}, "notes": ["If this gap lies between the filled and the empty d levels of Pd, excitations within that shell can absorb light far below it.", "The onsets rest on HSE06's gap, which is too narrow in such crystals, and leave out excitons, which lower a real edge and so take back much of that error, or reverse it. In our two tests, that gap lay 0.3 and 0.4 eV above the measured edge of absorption.", "Coordinates of k are in the reciprocal axes of the conventional cell.", "The remaining notes are on the crystal's structure and ground state.", "In a crystal of molecules, the gap in r²SCAN+rVV10 was typically 35 to 45% narrower than by G₀W₀ in our tests."], "caution": "Some of these results are doubtful; see the notes after them.", "values": {"refractive_index_at_long_wavelengths": 1.78, "electronic_permittivity": 3.19, "refractive_index_at_589_nm": 1.82, "refractive_index_at_589_nm_by_polarisation": {"at 32° from b": 1.62, "at 17° from a": 1.87, "at 52° from c": 1.95}, "birefringence_at_long_wavelengths": 0.303, "birefringence_at_589_nm": 0.333, "abbe_number": 29, "onset_of_direct_absorption_at_1_per_μm_eV": 4.12, "onset_above_band_gap_eV": 0.26, "onset_of_direct_absorption_at_10_per_μm_eV": 5.0, "direct_absorption_at_589_nm_per_μm": 0, "efficiency_of_an_ideal_solar_cell_0.5_μm_thick_by_direct_absorption_percent": 0.0}, "structure": {"cell": {"a": 8.2, "b": 8.446, "c": 11.504, "alpha": 79.25, "beta": 67.91, "gamma": 82.27}, "sites": [["Pd", "2i", 0.1022, 0.3167, 0.4334], ["C", "2i", 0.0083, 0.2031, 0.9653], ["C", "2i", 0.0507, 0.2225, 0.0675], ["C", "2i", 0.0933, 0.2885, 0.8464], ["C", "2i", 0.1764, 0.3273, 0.0528], ["C", "2i", 0.2137, 0.5765, 0.6358], ["C", "2i", 0.2132, 0.4005, 0.8312], ["C", "2i", 0.2547, 0.4183, 0.9352], ["C", "2i", 0.2668, 0.7812, 0.444], ["C", "2i", 0.3538, 0.8976, 0.1489], ["C", "2i", 0.378, 0.9776, 0.2492], ["C", "2i", 0.461, 0.9243, 0.8058], ["N", "2i", 0.0506, 0.5617, 0.6541], ["N", "2i", 0.1038, 0.803, 0.4496], ["N", "2i", 0.2973, 0.4944, 0.7135], ["N", "2i", 0.3174, 0.6767, 0.5346], ["N", "2i", 0.4004, 0.8562, 0.3515], ["H", "2i", -0.0138, 0.4863, 0.733], ["H", "2i", 0.088, 0.8803, 0.0228], ["H", "2i", 0.0835, 0.8863, 0.3799], ["H", "2i", 0.0711, 0.2626, 0.765], ["H", "2i", 0.2119, 0.3395, 0.1323], ["H", "2i", 0.2454, 0.8181, 0.1894], ["H", "2i", 0.2618, 0.0589, 0.2904], ["H", "2i", 0.3496, 0.5035, 0.9235], ["H", "2i", 0.3284, 0.9898, 0.0765], ["H", "2i", 0.3421, 1.0026, 0.8446], ["H", "2i", 0.4186, 0.5292, 0.7009], ["H", "2i", 0.4427, 0.6861, 0.5293], ["H", "2i", 0.4471, 0.8668, 0.733], ["H", "2i", 0.4737, 0.8241, 0.1039], ["H", "2i", 0.4732, 0.8301, 0.8817], ["H", "2i", 0.4835, 0.151, 0.6345], ["Cl", "2i", 0.0538, 0.889, 0.7851], ["Cl", "2i", 0.2847, 0.1676, 0.5342], ["Cl", "2i", 0.3294, 0.4635, 0.284]], "relaxed_in": "r²SCAN+rVV10", "starting_structure": "a measured one from the Crystallography Open Database"}, "ground_state": {"method": "r²SCAN+rVV10", "program": "dft", "energy_above_hull_meV_per_atom": 199, "magnetic_order": "none"}, "notes_on_the_results": {"notes": ["Every transition is moved up by 1.33 eV, which makes the least direct gap 3.91 eV, as in HSE06. The band gap in HSE06 is 3.86 eV, and without phonons nothing is absorbed between the two.", "The transition across r²SCAN+rVV10's least direct gap, at a point near k = (0.5, −0.28, 0.14), is forbidden or nearly so: its Kane energy 2|p|²/m is under 0.01 eV. The first transition at that point whose mean Kane energy is 1 eV or more lies 1.72 eV higher.", "Some polarisation reaches 1 per μm at 4.00 eV, but from 4.44 to 4.63 eV none does, and only at 4.92 eV do they all. The first polarisation lies at 16° from a and the last at 32° from b, 90° apart. In between, the strongest absorption falls back to 0.12 per μm, at 4.50 eV.", "Up to 11 eV, the mean ε₂, smoothed by 0.1 eV, has 5 peaks, of which the lowest in energy and the most prominent are 1.4 at 5.1 eV, 3.8 at 5.7 eV, 5.7 at 6.8 eV and 1.7 at 8.0 eV.", "A weaker band lies below the main absorption, and the onset at 1 per μm may be either's.", "The remaining notes are on the crystal's structure and ground state.", "Its volume ends 7% smaller than in the measured structure from which it began. The calculation leaves out thermal and zero-point expansion."]}, "run_times": {"this_property": ["HSE06 single point with band energies (72 atoms, 12 k-points, bands at 8 k-points): 65 s on 32 vCPUs (Intel Xeon).", "r²SCAN+rVV10 single point with independent-particle optics (72 atoms, 24 k-points, 12-point k-mesh for the optics, 309 bands, k·p interpolation between the k-points): 30 s on 16 vCPUs (AMD EPYC).", "r²SCAN+rVV10 single point with independent-particle optics (72 atoms, 24 k-points, 1 k-point for the optics, 111 empty bands): 73 s on 16 vCPUs (Intel Xeon).", "Together these used 62 vCPU-minutes."]}}